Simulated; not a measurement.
{"formula": "KCeCdCl6", "space_group": "P-31c", "property": "Bader charges", "method": {"name": "r²SCAN+U (U = 1 eV on Ce), with Bader's analysis of the density", "program": "our DFT code", "known_error": "In our tests on over 100 crystals, our DFT code's and VASP's mean charges of an element differed by 0.01 e in the median, and by about 0.3 e at most, in perchlorates, where our DFT code's match a calculation with all the electrons."}, "notes": ["A Bader charge is not an oxidation state: in a salt it's usually smaller, and in an alloy it also counts how the atoms share the space.", "Our own script averages the atoms' charges, and gives any maximum of the density on a bond between two like atoms of a non-metal or metalloid to those atoms.", "The remaining notes are on the crystal's structure and ground state.", "In our tests on UO₂, CeO₂ and CeF₃, the gap in r²SCAN+U was about 1 to 3 eV too narrow (against the measured gaps in Chen and Kaltsoyannis, J. Phys. Chem. C 126, 11426, 2022; Lukens et al., Chemical Science, 2023; and Itoh et al., Journal of Luminescence, 2009).", "r²SCAN+U can choose the wrong magnetic order, or give one to a crystal that really has none."], "caution": "The crystal's structure or ground state is in some doubt; see the notes after the results.", "structure": {"cell": {"a": 7.031, "c": 13.462}, "sites": [["K", "2b", 0, 0, 0], ["Ce", "2c", "1/3", "2/3", 0.25], ["Cd", "2d", "2/3", "1/3", 0.25], ["Cl", "12i", 0.0142, 0.3718, 0.6366]], "relaxed_in": "r²SCAN+U (U = 1 eV on Ce)", "starting_structure": "a calculated one from the Alexandria database"}, "values": {"mean_charges_e": {"K": 0.89, "Ce": 2.11, "Cd": 1.24, "Cl": -0.71}, "mean_basin_volumes_Å3": {"K": 22.6, "Ce": 20.3, "Cd": 16.0, "Cl": 36.2}}, "ground_state": {"method": "r²SCAN+U", "program": "our DFT code", "energy_above_hull_meV_per_atom": 37, "magnetic_order": "ferromagnetic", "kind_of_order_is_decided_in_this_method": false}, "notes_on_the_results": {"notes": ["The basins leave out 4% of the cell, where the density is under 0.001 electrons per bohr³.", "The remaining notes are on the crystal's structure and ground state.", "The magnetic order is undecided, since the lowest states are too close to rank with confidence. The spins lie 7.0 Å or more apart and hardly couple, so they would be paramagnetic at all but the lowest temperatures."]}, "run_times": {"this_property": ["Our DFT code, r²SCAN+U single point with Bader charges (18 atoms, 75 k-points, spin-polarised): 45 s on 16 vCPUs (Intel Xeon)."]}}